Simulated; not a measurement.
{"formula": "MgCdS2", "space_group": "P3m1", "property": "spin–orbit splittings at the band edges", "method": {"name": "r²SCAN with spin–orbit coupling", "program": "dft", "known_error": "In our tests on 11 semiconductors with no atom heavier than tellurium, r²SCAN's split-off energies were typically 5% under the measured ones (in Carrier and Wei, arXiv:cond-mat/0403409), while its gaps are usually too narrow, and its spin splittings have had only one test against measurement (Sakano et al., arXiv:1205.3005)."}, "notes": ["The bands, and so the gap, were made self-consistent with spin–orbit coupling, with no atom moved.", "The remaining notes are on the crystal's structure and ground state.", "The gap in r²SCAN is typically 20 to 30% too narrow, by our tests."], "caution": "The crystal's structure or ground state is in some doubt; see the notes after the results.", "values": {"r²SCAN_gap_without_the_coupling_eV": 2.25, "r²SCAN_gap_with_the_coupling_eV": 2.23, "valence_top_at": "Γ", "conduction_bottom_at": "Γ", "valence_spin_splitting_meV": 0, "valence_spin_splitting_coefficient_α_eV_Å": "under 0.05", "conduction_spin_splitting_meV": 0, "conduction_spin_splitting_coefficient_α_eV_Å": "under 0.05"}, "structure": {"cell": {"a": 3.899, "c": 6.571}, "sites": [["Mg", "1a", 0, 0, 0], ["Cd", "1b", "1/3", "2/3", 0.4708], ["S", "1b", "1/3", "2/3", 0.8431], ["S", "1c", "2/3", "1/3", 0.2771]], "relaxed_in": "r²SCAN", "starting_structure": "a calculated one from the Alexandria database"}, "ground_state": {"method": "r²SCAN", "program": "dft", "energy_above_hull_meV_per_atom": 86, "magnetic_order": "none"}, "notes_on_the_results": {"notes": ["Without the coupling, the valence edge at Γ has three levels within 131 meV. With it, the second pair of levels there lies 43 meV lower than the first, and the third 165 meV lower. The closest fit to one threefold level has a split-off energy of 59 meV. That doesn't count as a value, since unrelated levels can fit an energy so far under their spread by chance.", "Without the coupling, the conduction edge isn't a threefold level that lies clear of the other bands, so it gets no split-off energy.", "Spins at the valence edge: the band's two branches lie within 1 meV of each other. Near Γ they have no splitting that is linear in k, or one with a coefficient under 0.05 eV Å. The fit gives about 0.025, which is too small to be resolved here.", "Spins at the conduction edge: the band's two branches lie within 1 meV of each other. Near Γ they have no splitting that is linear in k, or one with a coefficient under 0.05 eV Å. The fit gives about 0.027, which is too small to be resolved here.", "The remaining notes are on the crystal's structure and ground state.", "Another structure of this formula, one built by analogy in space group P-4m2, lies 68 meV per atom below the crystal."]}, "run_times": {"this_property": ["r²SCAN+SOC single point with band energies (4 atoms, 144 k-points, with a search for the band edges over many further k-points): 6 s on 16 vCPUs (AMD EPYC)."]}}